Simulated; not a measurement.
{"formula": "NaTl2Sc3F12", "space_group": "R-3m", "property": "spin–orbit splittings at the band edges", "method": {"name": "r²SCAN with spin–orbit coupling", "program": "dft", "known_error": "In our tests on 11 semiconductors with no atom heavier than tellurium, r²SCAN's split-off energies were typically 5% under the measured ones (in Carrier and Wei, arXiv:cond-mat/0403409), while its gaps are usually too narrow, and its spin splittings have had only one test against measurement (Sakano et al., arXiv:1205.3005)."}, "notes": ["The bands, and so the gap, were made self-consistent with spin–orbit coupling, with no atom moved.", "The crystal has an inversion, which with time reversal keeps every level twofold, so no band's spins are split.", "Coordinates of k are in the reciprocal axes of the conventional cell.", "The remaining notes are on the crystal's structure and ground state.", "The gap of a halide in r²SCAN is typically 25 to 35% too narrow, by our tests.", "With spin–orbit coupling a gap in r²SCAN is usually too narrow, so it needn't be nearer the real one than the gap without."], "structure": {"cell": {"a": 7.785, "c": 17.9}, "sites": [["Na", "3a", 0, 0, 0], ["Tl", "6c", 0, 0, 0.3584], ["Sc", "9d", 0.5, 0, 0.5], ["F", "18h", 0.123, 0.877, 0.165], ["F", "18h", 0.1651, 0.8349, 0.7227]], "relaxed_in": "r²SCAN", "starting_structure": "a calculated one from the Alexandria database"}, "values": {"r²SCAN_gap_without_the_coupling_eV": 5.8, "r²SCAN_gap_with_the_coupling_eV": 5.56, "valence_top_at": "Γ", "conduction_bottom_at": "zone-boundary point k = (0, 0, 1.5)", "valence_spin_splitting_meV": 0, "valence_spin_splitting_coefficient_α_eV_Å": 0, "conduction_spin_splitting_meV": 0, "conduction_spin_splitting_coefficient_α_eV_Å": 0}, "ground_state": {"method": "r²SCAN", "program": "dft", "energy_above_hull_meV_per_atom": 47, "magnetic_order": "none"}, "notes_on_the_results": {"notes": ["Without the coupling, the conduction edge at the zone-boundary point k = (0, 0, 1.5) has three levels within 432 meV. With it, the second pair of levels there lies 288 meV higher than the first, and the third 662 meV higher. The closest fit to one threefold level has a split-off energy of 425 meV, with the reverse of the coupling's sign in p orbitals. That doesn't count as a value, since levels so far apart may be unrelated, and fit by chance.", "Without the coupling, the valence edge isn't a threefold level that lies clear of the other bands, so it gets no split-off energy."]}, "run_times": {"this_property": ["r²SCAN+SOC single point with band energies (18 atoms, 3×3×3 k-mesh, with a search for the band edges over many further k-points): 11 s on 16 vCPUs (Intel Xeon)."]}}